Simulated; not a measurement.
{"formula": "Pt2AuGa4", "space_group": "C2/m", "property": "optical response and colour of a metal", "method": {"name": "r²SCAN", "program": "dft", "known_error": "In our tests on 21 metals, its reflectance near 633 nm missed the measured one by 4 percentage points in the median, but by 19 to 28 in copper, TiN and AuAl₂, and in an earlier test by 38 in VN."}, "notes": ["The spectrum is that of independent particles, without local fields or spin–orbit coupling. The free electrons' damping isn't calculated, but taken as 0.1 eV. The transitions between bands are smeared by 0.1 eV, and their lifetimes, which would smooth peaks and dips, are left out.", "A reflectance is a flat surface's at normal incidence, and the colour is that of its mirror reflection in daylight. They and ε are means over polarisations. The film is free-standing and has that mean ε, and the sunlight is AM1.5G. The sphere is far smaller than the wavelength, and a value for a range is a mean over photon energy. The dip is the lowest clear local minimum from 390 to 750 nm, and its place is only rough.", "The lowest plasmon is taken as the first energy at which ε₁ rises through zero with an ε₂ under 2, or under 5 if that zero is sharp. The strongest peak of energy loss can lie far higher. Over 8 eV ε₁ often grazes zero, so the plasmon can be many eV wide, and another zero could have counted. Its energy hasn't been tested against measurement."], "structure": {"cell": {"a": 6.836, "b": 3.919, "c": 9.496, "beta": 103.92}, "sites": [["Pt", "4i", 0.0991, 0, 0.2985], ["Au", "2a", 0, 0, 0], ["Ga", "4i", 0.1931, 0, 0.5816], ["Ga", "4i", 0.385, 0, 0.1605]], "relaxed_in": "r²SCAN", "starting_structure": "a calculated one from the Alexandria database"}, "values": {"unscreened_plasma_energy_of_free_electrons_eV": 6.63, "least_unscreened_plasma_energy_over_polarisations_eV": 4.87, "polarisation_of_plasmon_and_onset": "in the direction in which the crystal conducts best", "lowest_plasmon_eV": 14.88, "interband_onset_eV": null, "reflectance_percent": {"450 nm": 47, "550 nm": 51, "633 nm": 59, "650 nm": 61}, "permittivity_at_633_nm": {"ε1": -8.5, "ε2": 9.7}, "dip_in_reflectance": {"wavelength_nm": 440, "reflectance_percent": 46}, "interband_ε2": {"0.5 eV": 63, "0.75 eV": 43, "1 eV": 34, "1.25 eV": 23, "1.5 eV": 13, "2 eV": 8.9, "3 eV": 15, "5 eV": 6.2}, "plasmonic_quality_−ε1/ε2_at_633_nm": 0.88, "colour_CIELAB": {"L*": 77, "a*": 3, "b*": 5, "C*": 6}, "sunlight_absorbed_by_an_opaque_piece_percent": 32, "daylight_through_a_10_nm_film_percent": 42, "width_of_hyperbolic_range_eV": 0.0, "absorption_of_a_small_sphere_in_water_um2_per_um3": {"400 to 700 nm": 18, "700 to 1350 nm": 5.1}, "mean_interband_ε2_from_800_to_2500_nm": 33}, "ground_state": {"method": "r²SCAN", "program": "dft", "energy_above_hull_meV_per_atom": 17, "magnetic_order": "none"}, "notes_on_the_results": {"notes": ["The free electrons' plasma energy is 6.63 eV (7.4 along a, 7.3 along b and 4.9 perpendicular to the ab plane). The plasmon is given for light polarised in the direction in which the crystal conducts best. With the transitions between bands, the lowest plasmon lies at 14.88 eV, where that polarisation's ε₁ rises through zero and ε₂, with the free electrons' part, is 1.2.", "Up to 8 eV, the mean ε₂ of the transitions between bands has a local peak of 18 at 3.2 eV. For light polarised in the direction in which the crystal conducts best, the ε₂ of the transitions between bands is already over 1 at 0.3 eV, the lowest energy that is looked at, so no onset is given. A clear window, in which it stays under 1 just above the plasmon, is looked for only where the plasmon lies under 5 eV.", "At 633 nm, by axis, ε is −13 + 11i along a, −13 + 12i along b and 0.99 + 6.4i perpendicular to the ab plane. Depending on the polarisation, the reflectance runs from 32 to 73%, a contrast of 42 points by the unrounded values.", "The absorption of a small sphere of it in water has no strong, clear peak between 0.5 and 5 eV, but rises to 89 μm² per μm³ by 5 eV. The sphere's plasmon needs ε₁ near −3.5 and a small ε₂.", "From 1.89 eV to 3.45 eV, ε₁ is negative for one polarisation and positive for another. But to count as hyperbolic it has to be larger in size than ε₂ in both, and no such range is 0.05 eV wide. Within that stretch it comes nearest at 2.18 eV, where ε is −9.2 + 10i along a and 5.1 + 5.6i perpendicular to the ab plane.", "The remaining notes are on the crystal's structure and ground state.", "The crystal's structure is within 0.1 Å of space group R-3m."]}, "run_times": {"this_property": ["r²SCAN single point with independent-particle optics (7 atoms, 484 k-points, 47 empty bands): 25 min on 4 vCPUs (AMD EPYC)."]}}